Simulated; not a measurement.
{"formula": "Na3Li(SO4)2·6H2O", "space_group": "R3c", "property": "relaxed structure and ground state", "method": {"name": "HSEsol", "program": "dft", "in_general": "The crystal is relaxed with density functional theory in a plane-wave PAW code, using HSEsol, a hybrid of PBEsol with a quarter of exact exchange at short range, with spin. DFT starts from a learned potential's guess (PET-MAD or PET-OMat) where that lies near the starting structure, and from the starting structure too where the guess goes far. A few collinear magnetic orders are tried wherever a moment survives, and the relaxation keeps the starting symmetry unless such an order lowers it. All this is at 0 K, for perfectly ordered crystals, without zero-point energy, spin–orbit coupling, a Hubbard U or long-range dispersion forces. Here r²SCAN relaxes each crystal first and searches its magnetic orders. HSEsol then relaxes it again on a coarser k-mesh, and its energy is corrected to the usual mesh by the change that r²SCAN shows between the two. In HSE06, where we tested it, that leaves an error of about 2 meV per atom in an insulator, and up to 20 in a metal. Where both functionals give a crystal no moments and a gap of over 0.15 eV, and r²SCAN shows that the coarser mesh displaces its structure, that is corrected in the same way.", "caveats": ["HSEsol keeps HSE06's screening length, which HSE06's authors chose partly by its agreement with 13 solids' measured band gaps, and this crystal may have been among them."]}, "values": {"volume_Å3_per_atom": 9.4, "density_g_per_cm3": 2.08, "formation_energy_eV_per_atom": -1.499, "band_gap_eV": 7.19, "least_direct_gap_eV": 7.19, "magnetic_order": "none"}, "structure": {"cell": {"a": 8.345, "c": 29.925}, "sites": [["Na", "18b", 0.0272, 0.2633, 0], ["Li", "6a", 0, 0, 0.2597], ["H", "18b", -0.0002, 0.3209, 0.8746], ["H", "18b", 0.038, 0.4366, 0.458], ["H", "18b", 0.1039, 0.3386, 0.4243], ["H", "18b", 0.1489, 0.4564, 0.2395], ["S", "6a", 0, 0, 0.148], ["S", "6a", 0, 0, 0.399], ["O", "6a", 0, 0, 0.1963], ["O", "6a", 0, 0, 0.4481], ["O", "18b", 0.0654, 0.1893, 0.3822], ["O", "18b", 0.1184, 0.4281, 0.2079], ["O", "18b", 0.1461, 0.4283, 0.449], ["O", "18b", 0.1897, 0.4848, 0.2973]], "relaxed_in": "HSEsol", "starting_structure": "a calculated one from the Open Quantum Materials Database", "before_relaxation": {"space_group": "R3c", "cell": {"a": 8.251, "c": 29.656}, "sites": [["Na", "18b", 0.03, 0.2608, 0], ["Li", "6a", 0, 0, 0.2619], ["H", "18b", 0.0055, 0.3261, 0.8746], ["H", "18b", 0.0327, 0.4371, 0.4593], ["H", "18b", 0.0995, 0.3383, 0.4242], ["H", "18b", 0.1503, 0.4543, 0.2407], ["S", "6a", 0, 0, 0.1489], ["S", "6a", 0, 0, 0.3978], ["O", "6a", 0, 0, 0.198], ["O", "6a", 0, 0, 0.4479], ["O", "18b", 0.0655, 0.1936, 0.3806], ["O", "18b", 0.121, 0.4247, 0.2082], ["O", "18b", 0.1422, 0.4257, 0.4503], ["O", "18b", 0.1828, 0.4827, 0.2978]]}}, "notes_on_the_results": {"notes": ["Relaxed Na₃Li(SO₄)₂·6H₂O: space group R3c, 64 atoms in the primitive cell, 9.40 Å³ per atom, 2.08 g/cm³", "Neighbours: Na has 6 O at 2.35 to 2.61 Å [NaO₆ octahedron, uneven bonds, angles 78 to 105°]. Li has 4 O (1 at 1.90 and 3 at 1.94 Å) [LiO₄ tetrahedron]. H1, H2 and H4 have 1 O at 0.97 to 0.98 Å, and face 1 O at 1.76 to 1.86 Å (O–H···O 163 to 175°). H3 has 1 O at 0.98 Å, and faces 1 O at 1.69 Å (O–H···O 171°). S1 and S2 have 4 O at 1.44 to 1.48 Å. O1 has 1 S at 1.44 Å and 1 Li at 1.90 Å. O2 has 1 S at 1.47 Å and 3 Na at 2.61 Å. O3 and O6 have 1 S at 1.48 Å and 1 Na at 2.36 to 2.50 Å. O4 has 2 H at 0.97 and 0.98 Å (104° apart) and 2 Na at 2.35 and 2.36 Å (Na–O–Na 101°). O5 has 2 H at 0.98 Å (106° apart), 1 Li at 1.94 Å and 1 Na at 2.41 Å. The shortest Na–Na distance is 3.62 Å and Na–Li 3.76 Å.", "Formation energy: −1.499 eV per atom, from bcc Na (space group Im-3m), bcc Li (space group Im-3m), H₂ molecules, orthorhombic S₈ (space group Fddd) and O₂ molecules.", "Magnetism: no moments.", "r²SCAN had relaxed the crystal to 9.49 Å³ per atom.", "Band gap (HSEsol): 7.19 eV, direct, at Γ. On this structure r²SCAN's gap is 6.06 eV, and direct."]}, "run_times": {"this_calculation": ["The learned potential PET-MAD, first guess at the structure, which DFT may not use (64 atoms): 16 s on 4 vCPUs (Intel Xeon).", "r²SCAN single point, 3 runs (64 atoms): from 17 s (25 k-points, spin-polarised) to 34 s (108 k-points) on 16 vCPUs, summing to 84 s.", "r²SCAN single point (64 atoms, 2×2×2 k-mesh): 10 s on 4 vCPUs (AMD EPYC).", "r²SCAN relaxation (64 atoms, 25 k-points, 5 steps): 43 s on 16 vCPUs (AMD EPYC).", "HSEsol relaxation (64 atoms, 2×2×2 k-mesh, 7 steps): 11 min on 16 vCPUs (Intel Xeon).", "r²SCAN single point with band energies, 2 runs (64 atoms, 25 k-points): 17 s (bands at 26 k-points) and 20 s (bands at 4 k-points) on 16 vCPUs.", "HSEsol single point (64 atoms, 16 k-points): 66 s on 16 vCPUs (AMD EPYC).", "Together these used 3.9 vCPU-hours."]}}